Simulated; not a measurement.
{"formula": "SrMnGe", "space_group": "P4/nmm", "property": "lattice thermal conductivity", "of": {"temperature_K": 300}, "method": {"name": "the phonons' Boltzmann equation with three-phonon, four-phonon and isotope scattering but none by electrons or spins, and wave-like tunnelling between branches, on forces from r²SCAN+rVV10", "program": "The DFT code, phono3py 4.13 and FourPhonon 1.3, with our own scripts for the force constants", "known_error": "In our test of r²SCAN near 300 K on 44 crystals that are bonded in three dimensions, it lay typically 13% above single crystals' measured values and 50% above polycrystals', and one in ten was off by a factor of 2. None of those was a metal or a magnet, or held hydrogen."}, "notes": ["The crystal is taken as perfectly ordered, and any mixing of its elements on one kind of site, as in a solid solution, would usually lower the conductivity, and greatly if their masses differ widely.", "The conductivity is a mean over directions, for the perfect lattice as it is at 0 K, whether or not that survives to this temperature.", "The force constants were fitted to the forces in 54 randomly displaced supercells, without the long-range forces of Born charges, which need a gap.", "The forces are those of the antiferromagnetic state that was calculated, at 0 K. Heat that the spins carry is left out, and so is their scattering of phonons. That scattering would lower the lattice's part, above all where the spins are disordered.", "The strongest bonds set the cubic forces' share, which says little of a loosely held atom.", "The carriers' medians are weighted by the heat that each mode carries, and that of the free path needn't be the product of the other two. These medians follow whichever modes still carry the heat, so more scattering can raise them.", "Branches are counted from the lowest at each wavevector.", "The phonons' mesh has 2,025 wavevectors, and a listed mode's share of the heat is that of all its equivalent wavevectors together. The modes nearest Γ also stand for the longer waves that the mesh misses, so their shares, and those of the lowest frequencies, depend on the mesh.", "Tunnelling between branches is in the conductivity, and is left out of the shares of the heat and of the medians.", "The grains' walls are taken to scatter every phonon. The values by axis within one grain include tunnelling.", "The heat capacity and the diffusivity too are the vibrations' alone.", "The supercells' electrons are smeared by 0.2 eV, which weakens any anomaly that comes from the Fermi surface.", "Wavevectors q are in the reciprocal axes of the conventional cell.", "The remaining notes are on the crystal's structure and ground state.", "A crystal with this formula and space group has been made, but this one began from another, predicted structure, and needn't have the same arrangement of atoms.", "r²SCAN+rVV10 can choose the wrong magnetic order, or give one to a crystal that really has none."], "caution": "The crystal's structure or ground state is in some doubt; see the notes after the results.", "values": {"conductivity_W_per_m_K": 6.5, "conductivity_by_axis_W_per_m_K": {"a": 7.6, "b": 7.6, "c": 4.2}, "isotopically_pure_conductivity_W_per_m_K": 6.7, "conductivity_in_100_nm_grains_W_per_m_K": 4.7, "conductivity_by_axis_within_one_100_nm_grain_W_per_m_K": {"a": 5.5, "b": 5.5, "c": 2.9}, "frequency_below_which_heat_is_carried_in_100_nm_grains_cm-1": {"50%": 92, "90%": 137}, "percent_of_heat_by_the_lowest_three_branches_in_100_nm_grains": 51, "lattice_thermal_diffusivity_mm2_per_s": 3.9, "isochoric_heat_capacity_MJ_per_m3_K": 1.68, "heat_carriers": {"median_free_path_nm": 24, "median_speed_km_per_s": 2.2, "median_lifetime_ps": 11, "percent_of_heat_capacity_that_carries_half_the_heat": 3.8}, "frequency_below_which_heat_is_carried_cm-1": {"50%": 73, "90%": 134}, "percent_of_heat_by_frequency_cm-1": {"0 to 20": 9, "20 to 40": 16, "40 to 60": 17, "60 to 80": 13, "80 to 100": 11, "100 to 120": 17, "120 to 140": 12, "140 to 160": 4, "over 160": 2}, "percent_of_heat_by_branch": {"1": 21, "2": 19, "3": 21, "4": 4, "5": 7, "6": 8, "7 to 18": 21}, "modes_that_carry_the_most_heat": [{"branch": 3, "at": "q = (1/15, 0, 0)", "equivalent_wavevectors": 4, "frequency_cm-1": 24, "speed_km_per_s": 4.7, "lifetime_ps": 76, "percent_of_heat": 2.8}, {"branch": 3, "at": "q = (1/15, 0, 1/9)", "equivalent_wavevectors": 8, "frequency_cm-1": 32, "speed_km_per_s": 4.4, "lifetime_ps": 42, "percent_of_heat": 2.3}, {"branch": 1, "at": "q = (1/15, 0, 0)", "equivalent_wavevectors": 4, "frequency_cm-1": 14, "speed_km_per_s": 2.8, "lifetime_ps": 140, "percent_of_heat": 1.9}, {"branch": 3, "at": "q = (2/15, 1/15, 1/9)", "equivalent_wavevectors": 16, "frequency_cm-1": 55, "speed_km_per_s": 4.0, "lifetime_ps": 17, "percent_of_heat": 1.2}, {"branch": 2, "at": "q = (1/15, 0, 0)", "equivalent_wavevectors": 4, "frequency_cm-1": 15, "speed_km_per_s": 2.9, "lifetime_ps": 81, "percent_of_heat": 1.1}, {"branch": 2, "at": "q = (1/15, 0, 1/9)", "equivalent_wavevectors": 8, "frequency_cm-1": 20, "speed_km_per_s": 2.8, "lifetime_ps": 52, "percent_of_heat": 1.1}, {"branch": 3, "at": "q = (1/15, 1/15, 1/9)", "equivalent_wavevectors": 8, "frequency_cm-1": 39, "speed_km_per_s": 4.2, "lifetime_ps": 24, "percent_of_heat": 1.1}, {"branch": 2, "at": "q = (1/15, 1/15, 1/9)", "equivalent_wavevectors": 8, "frequency_cm-1": 26, "speed_km_per_s": 3.0, "lifetime_ps": 40, "percent_of_heat": 0.9}], "heat_capacity_weighted_anharmonic_linewidth_percent_of_frequency": 0.75, "cubic_forces_at_classical_thermal_displacements_percent_of_harmonic": 18, "four_phonon_percent_of_heat_carrying_phonons_scattering": 8, "tunnelling_percent_of_conductivity": 1}, "structure": {"origin_choice": 2, "cell": {"a": 4.378, "c": 7.426}, "sites": [["Sr", "2c", 0.25, 0.25, 0.3306], ["Mn", "2a", 0.75, 0.25, 0], ["Ge", "2c", 0.25, 0.25, 0.7976]], "relaxed_in": "r²SCAN+rVV10", "starting_structure": "a guess, made by putting other elements into a structure that a learned potential had relaxed, and scaling its cell"}, "ground_state": {"method": "r²SCAN+rVV10", "program": "dft", "energy_above_hull_meV_per_atom": 0, "magnetic_order": "antiferromagnetic"}, "notes_on_the_results": {"notes": ["In r²SCAN+rVV10 the crystal has no gap, or one of under 0.1 eV. Heat that electrons carry, which is most of a good metal's, is left out, and so is their scattering of phonons. In our test, InAs, InSb and black phosphorus, whose calculated gaps are under 0.1 eV, came within 13% of their measured conductivities. Cu, TiC and θ-TaN came within 15% of the lattice's part in published calculations that have that scattering, but W was 4 times as high. Al was about 2 to 3.5 times as high as published even without it. TiN, HfN, TaC and NbC, which were checked for their high values, were 4 to 9 times as high as published lattice parts.", "The conductivity would be 10% higher without four-phonon scattering, and 1% lower in the relaxation-time approximation.", "Our own correction for the longest sound waves, which phono3py's mesh samples poorly, gives 7% of the conductivity.", "By the fitted force constants, the lowest optical mode at Γ is 101 cm⁻¹, moving the atoms mostly perpendicular to c, with 59% of its kinetic energy on Sr and 36% on Ge; and the lowest mode of the waves that double the cell, at Z, is 45 cm⁻¹, moving the atoms mostly perpendicular to c, with 39% of its kinetic energy on Ge, 32% on Mn and 29% on Sr. A mode can be low because its atoms are heavy, so these shares needn't show which atom is held most loosely.", "A separate calculation of its harmonic spectrum, by frozen waves, found no imaginary mode at its own wavevectors.", "The remaining notes are on the crystal's structure and ground state.", "The crystal's relaxation moved far from the starting structure.", "The crystal's strongest bonds, judged by their lengths, formed layers before its relaxation, and now form a three-dimensional network.", "Calculated moments can open a gap as narrow as this crystal's in one that is really a metal, as r²SCAN's do in TaSe₂, though a real gap may also be wider."]}, "run_times": {"this_property": ["Drawing of randomly displaced supercells: 1 s on 4 vCPUs (Intel Xeon).", "r²SCAN+rVV10 single point, 58 runs (spin-polarised): from 44 s (36 atoms, 24 k-points) to 5.1 min (60 atoms, 48 k-points) on 16 vCPUs (AMD EPYC), summing to 96 min.", "phono3py and FourPhonon, phonon Boltzmann transport with three-phonon scattering and randomly sampled four-phonon processes, after a fit of force constants to given forces (6 atoms, 2,025 three-phonon q-points): 6.3 min on 16 vCPUs (Intel Xeon).", "Together these used 27 vCPU-hours."]}}